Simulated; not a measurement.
{"formula": "CrN", "space_group": "I4/m", "property": "band gap", "method": {"name": "HSE06, without phonons or spin–orbit coupling", "program": "dft", "known_error": "In our tests HSE06 left no gap in two magnets that are measured to have one of about 1 eV or more."}, "notes": ["The calculation keeps the crystal's symmetry, so it could miss a gap that needs orbitals or charges to order, or atoms to pair.", "The remaining notes are on the crystal's structure and ground state.", "r²SCAN can give a metal moments that are too large, or that the real one lacks, and can choose the wrong order."], "structure": {"cell": {"a": 7.721, "c": 3.2}, "sites": [["Cr", "8h", 0.1344, 0.3153, 0], ["N", "8h", 0.1023, 0.7364, 0]], "relaxed_in": "r²SCAN", "starting_structure": "a calculated one from the Alexandria database"}, "values": {"band_gap_eV": 0.0}, "ground_state": {"method": "r²SCAN", "program": "dft", "energy_above_hull_meV_per_atom": 384, "band_gap_eV": 0.0, "magnetic_order": "antiferromagnetic"}, "notes_on_the_results": {"notes": ["The remaining notes are on the crystal's structure and ground state.", "The crystal lies 384 meV per atom above another structure of this formula, a measured one (COD 9016422) in space group Fm-3m."]}, "run_times": {"this_property": ["HSE06 single point with band energies (16 atoms, 108 k-points, bands at 9 k-points, spin-polarised): 20 min on 16 vCPUs (AMD EPYC).", "PBEsol+U single point, 4 runs (16 atoms, 12 k-points, spin-polarised): 7 to 9 s each on 4 vCPUs (AMD EPYC), summing to 34 s.", "PBEsol+U search for the lowest filling of the orbitals (16 atoms, 12 k-points, spin-polarised, light settings): 11 s on 4 vCPUs (AMD EPYC).", "HSE06 single point (16 atoms, 108 k-points, spin-polarised): 9.4 min on 16 vCPUs (AMD EPYC).", "Together these used 8.0 vCPU-hours."]}}